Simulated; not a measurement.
{"formula": "MgCuP", "space_group": "Pnma", "property": "vacancy", "of": {"defect": "Mg vacancy", "charge": 0}, "method": {"name": "r²SCAN supercell, relaxed in a fixed cell", "program": "dft", "known_error": "In 25 pure metals the vacancy's energy was 0.3 eV from the measured one on average and up to 1.1 eV off, and five vacancies other than O's in compounds with a gap were 0.2 to 1.1 eV too low; no alloy or metallic compound was checked, and of magnetic compounds only two oxides, whose O vacancies were 0.3 and 0.9 eV too high."}, "notes": ["It is in a supercell of 72 atoms that repeats every 10.3 Å.", "In the compound the chemical potential of Mg is at most its element's, and wherever it is lower, the vacancy costs less by as much.", "This functional tends to spread holes that may really be localised, with a distortion and a deep level, and no starting structure was made to localise a single one.", "Only the neutral defect was calculated, though in a crystal with a gap a charged one may cost less."], "caution": "Some of these results are doubtful; see the notes after them.", "structure": {"cell": {"a": 6.494, "b": 3.824, "c": 7.089}, "sites": [["Mg", "4c", 0.0311, 0.25, 0.1802], ["Cu", "4c", 0.1253, 0.25, 0.5615], ["P", "4c", 0.2537, 0.25, 0.8785]], "relaxed_in": "r²SCAN", "starting_structure": "a calculated one from the Materials Project"}, "values": {"formation_energy_with_its_atom_put_in_its_element_eV": 1.01, "the_same_with_no_atom_moved_eV": 1.24, "element_as": "hcp Mg (space group P6_3/mmc)", "change_of_net_moment_muB": 0.0}, "ground_state": {"method": "r²SCAN", "program": "dft", "energy_above_hull_meV_per_atom": 0, "magnetic_order": "none"}, "notes_on_the_results": {"notes": ["Relaxing moves the nearest atoms: 5 P by 0.03 Å outwards on average; 5 Cu by 0.05 Å inwards on average.", "The crystal's gap in r²SCAN is 0.21 eV, and the vacancy leaves 2.0 holes in the valence band or near it. Electrons or holes crowd the band of so small a cell, and an estimate of that, 0.46 eV, has been taken off the energy. Even so, the vacancy's energy can lie 0.5 eV from a lone one's.", "A learned potential (PET-OMat) gave DFT its first guess, and found no other low minimum by pushing the atoms around this vacancy. Four further starting structures for DFT had a new bond between two of the vacancy's anions. Those gave no clearly lower form.", "The remaining notes are on the crystal's structure and ground state.", "In r²SCAN, a gap as narrow as this crystal's is often half the real one, or less."]}, "run_times": {"this_property": ["The learned potential PET-OMat, relaxations of a supercell with a vacancy (71 atoms, 1 defect position): 28 s on 16 vCPUs (Intel Xeon).", "r²SCAN relaxation in a fixed cell, 6 runs (12 k-points): from 44 s (71 atoms, 4 steps) to 88 s (71 atoms, 8 steps) on 16 vCPUs (AMD EPYC), summing to 6.2 min.", "r²SCAN single point, 13 runs: from 13 s (12 atoms, 270 k-points) to 1.8 min (71 atoms, 45 k-points) on 16 vCPUs (AMD EPYC), summing to 15 min.", "r²SCAN single point (12 atoms, 72 k-points): 8 s on 4 vCPUs (AMD EPYC).", "Together these used 5.7 vCPU-hours.", "Its runs, timed or not, include those on the perfect crystal, but not any shared ones behind its element's energy."]}}